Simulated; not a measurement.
{"series": "2 H at the O vacancy of amorphous In₃GaZn₂O₈ in a stack of amorphous Al₂O₃ on amorphous In₃GaZn₂O₈, by its depth at interface 1, amorphous In₃GaZn₂O₈ under amorphous Al₂O₃", "what_changes": "its depth, and with it the local bonds and strain, which differ from site to site", "about": "These values are gathered from the members' own records, and the series may have further members that aren't given here. A pair of members is compared in the methods that have both. The methods disagree on it if two put it in opposite orders, each by more than any stated margin, and it's otherwise too close to tell if one is within that margin. Signs are counted likewise. A percentage is null where the mean size is within the margin. Agreement between methods doesn't show that they're right.", "quantities": [{"quantity": "the binding energy against the free atoms or radicals, in eV, with the Fermi level at mid-gap in amorphous In₃GaZn₂O₈", "methods_and_checks": ["Plane-wave PAW DFT, with waves that fade out about a cutoff of 510 eV and end at 561, the one k-point (¼, ¼, ¼) and 0.01 eV of Gaussian smearing. The meta-GGA r²SCAN and the screened hybrid HSE06 each relaxed all the atoms, at a fixed lattice. The learned potential PET-MAD proposed the forms. Each defect is in its lowest held charge, and a group such as OH is whole unless a note says otherwise. A layer's band edges are calculated apart, in the same functional on a k-mesh, and lined up by the potential at its inner atoms. They are the bulk material's, and lack a thin layer's confinement, though a monolayer's are those of the lone sheet. A crystal's have r²SCAN's shift from spin–orbit coupling, which nothing else has, and a glass's lie in the tails of its bands. Against 10 measured activation energies of H₂'s reaction with dangling bonds and of the H's loss, with zero-point terms, HSE06 was 0.35 eV off on average (16% of their size). That missed our marks, but beat predicting no change between like cases. The others' mean misses were: HISS 0.36 eV (17%), r²SCAN 0.39 eV (18%). At the Si and Ge of a channel, its barriers counted from H₂ in the gas were on average 0.33 eV too low (21%), and its energies to free an H atom 0.48 eV too high (18%). Some of the measured barriers count from H₂ dissolved in the oxide, which could move that first error by 0.1 eV (6%) either way. Those are all in Si, SiGe, SiC or SiO₂, and no other material's, passivant's or step's energy was checked. r²SCAN's anharmonic X–H stretches were on average 2.6% from 12 measured ones, some of them on free surfaces. That failed our check, as it did no better between like cases than predicting no change. Against 10 measured levels of dangling bonds at Si and SiC under SiO₂, HSE06 was 0.58 eV off on average (28% of the gap). That failed our check, as it did no better between like cases than predicting no change. On Si its +1/0 levels were on average 0.31 eV too low (28%), and its 0/−1 levels 0.13 eV too high (12%). On SiC those of a C adatom over a second-layer C, which may not be the measured centre, were 2.01 eV too high (62%). Against 46 measured levels of main-group defects in bulk crystals, placed in the middle of such stacks' channels, HSE06 gave a value for 43, and was 0.13 eV off on average (7% of the gap). That missed our marks, but beat predicting no change between like cases. Against 24 measured levels of transition metals placed likewise, HSE06 was 0.18 eV off on average (13% of the gap). That passed our check. Against 9 measured levels in insulators, which are less surely assigned, HSE06 gave a value for 7, and was 0.54 eV off on average (8% of the insulator's calculated gap), mostly too low. That missed our marks, but beat predicting no change between like cases. Against 36 measured valence offsets at insulators, HSE06 was 0.73 eV off on average (36% of their size), mostly too low. That missed our marks, but beat predicting no change between like cases. HSE06's isotropic hyperfine couplings were a median of 22% from 9 measured ones. That missed our marks, but beat predicting no change between like cases."], "members": [{"member": "at a depth of 0.4 Å (O216, which was bonded to one Al, one Ga and one Zn)", "note": "At mid-gap HSE06 has the charge +2 when bare, and +4 with the passivant. In HSE06's charge +4 the passivant has left the vacancy's neighbours, and bonds only to O112 and O61. That charge's energies and levels are those of the open vacancy with the passivant beside it. In HSE06's charge +3 the passivant has left the vacancy's neighbours, and bonds only to O193 and O106. That charge's energies and levels are those of the open vacancy with the passivant beside it. With the passivant: In HSE06 these atoms have left their sites in the clean stack, by up to 2.5 Å: in charge +3, Ga11. The energies and levels of such a charge include that rearrangement. With the passivant: In charge +2 the atoms ended in different forms in HSE06 and r²SCAN, so part of their difference is one of structure.", "HSE06": 7.48, "HISS": 7.87, "r²SCAN": 6.73}, {"member": "at a depth of 2.6 Å (O74, which was bonded to three In and one Zn)", "note": "At mid-gap HSE06 has the charge +2 when bare, and +4 with the passivant. In HSE06's charge +4 the passivant has left the vacancy's neighbours, and bonds only to O138 and O268. That charge's energies and levels are those of the open vacancy with the passivant beside it. In HSE06's charge +3 the passivant has left the vacancy's neighbours, and bonds only to O138 and O268. That charge's energies and levels are those of the open vacancy with the passivant beside it. In HSE06's charge +2 the passivant has left the vacancy's neighbours, and bonds only to O138 and O268. That charge's energies and levels are those of the open vacancy with the passivant beside it. Bare: In HSE06's charge +2 every held start rebonded, so that the defect left the site at which it was made, or spread into the glass. A level to a charge that stayed includes that rearrangement, which needn't be undone when the carrier returns. With the passivant: In HSE06 these atoms have left their sites in the clean stack, by up to 2.0 Å: in charge +4, +3 and +2, In3. The energies and levels of such a charge include that rearrangement.", "HSE06": 6.73, "HISS": 6.63, "r²SCAN": 6.43}, {"member": "at a depth of 7.9 Å (O75, which was bonded to four In)", "note": "At mid-gap HSE06 has the charge +2 when bare, and +4 with the passivant. In HSE06's charge +4 the passivant has left the vacancy's neighbours, and bonds only to O238 and O242. The vacancy has itself moved or spread, so that charge's energies and levels include a rearrangement, which the bare defect's may lack. In HSE06's charge +2 the passivant has left the vacancy's neighbours, and bonds only to O238 and O242. That charge's energies and levels are those of the open vacancy with the passivant beside it. Bare: In HSE06's charge +2 every held start rebonded, so that the defect left the site at which it was made, or spread into the glass. A level to a charge that stayed includes that rearrangement, which needn't be undone when the carrier returns. With the passivant: In HSE06's charge +4 every held start rebonded, so that the defect left the site at which it was made, or spread into the glass. A level to a charge that stayed includes that rearrangement, which needn't be undone when the carrier returns.", "HSE06": 6.72, "HISS": 6.71, "r²SCAN": 6.27}], "agreement": {"margin": 0.05, "all methods": {"on_each_member's_sign": {"agree": 3, "disagree": 0}, "on_each_pair's_order": {"agree": 2, "disagree": 1}}, "HISS against HSE06": {"on_each_member's_sign": {"agree": 3, "disagree": 0}, "on_each_pair's_order": {"agree": 2, "disagree": 0, "too_close_to_tell": 1}, "mean_difference": 0.0933, "mean_absolute_difference_as_percent_of_the_mean_size": 2.4, "mean_absolute_difference_in_changes_between_members_as_percent_of_their_mean_size": 64.5}, "r²SCAN against HSE06": {"on_each_member's_sign": {"agree": 3, "disagree": 0}, "on_each_pair's_order": {"agree": 2, "disagree": 0, "too_close_to_tell": 1}, "mean_difference": -0.5, "mean_absolute_difference_as_percent_of_the_mean_size": 7.2, "mean_absolute_difference_in_changes_between_members_as_percent_of_their_mean_size": 59.2}}}, {"quantity": "the energy that passivation takes up, in eV, with atoms exchanged with their elements and the Fermi level at mid-gap in amorphous In₃GaZn₂O₈", "methods_and_checks": ["Plane-wave PAW DFT, with waves that fade out about a cutoff of 510 eV and end at 561, the one k-point (¼, ¼, ¼) and 0.01 eV of Gaussian smearing. The meta-GGA r²SCAN and the screened hybrid HSE06 each relaxed all the atoms, at a fixed lattice. The learned potential PET-MAD proposed the forms. Each defect is in its lowest held charge, and a group such as OH is whole unless a note says otherwise. A layer's band edges are calculated apart, in the same functional on a k-mesh, and lined up by the potential at its inner atoms. They are the bulk material's, and lack a thin layer's confinement, though a monolayer's are those of the lone sheet. A crystal's have r²SCAN's shift from spin–orbit coupling, which nothing else has, and a glass's lie in the tails of its bands. Against 10 measured activation energies of H₂'s reaction with dangling bonds and of the H's loss, with zero-point terms, HSE06 was 0.35 eV off on average (16% of their size). That missed our marks, but beat predicting no change between like cases. The others' mean misses were: HISS 0.36 eV (17%), r²SCAN 0.39 eV (18%). At the Si and Ge of a channel, its barriers counted from H₂ in the gas were on average 0.33 eV too low (21%), and its energies to free an H atom 0.48 eV too high (18%). Some of the measured barriers count from H₂ dissolved in the oxide, which could move that first error by 0.1 eV (6%) either way. Those are all in Si, SiGe, SiC or SiO₂, and no other material's, passivant's or step's energy was checked. r²SCAN's anharmonic X–H stretches were on average 2.6% from 12 measured ones, some of them on free surfaces. That failed our check, as it did no better between like cases than predicting no change. Against 10 measured levels of dangling bonds at Si and SiC under SiO₂, HSE06 was 0.58 eV off on average (28% of the gap). That failed our check, as it did no better between like cases than predicting no change. On Si its +1/0 levels were on average 0.31 eV too low (28%), and its 0/−1 levels 0.13 eV too high (12%). On SiC those of a C adatom over a second-layer C, which may not be the measured centre, were 2.01 eV too high (62%). Against 46 measured levels of main-group defects in bulk crystals, placed in the middle of such stacks' channels, HSE06 gave a value for 43, and was 0.13 eV off on average (7% of the gap). That missed our marks, but beat predicting no change between like cases. Against 24 measured levels of transition metals placed likewise, HSE06 was 0.18 eV off on average (13% of the gap). That passed our check. Against 9 measured levels in insulators, which are less surely assigned, HSE06 gave a value for 7, and was 0.54 eV off on average (8% of the insulator's calculated gap), mostly too low. That missed our marks, but beat predicting no change between like cases. Against 36 measured valence offsets at insulators, HSE06 was 0.73 eV off on average (36% of their size), mostly too low. That missed our marks, but beat predicting no change between like cases. HSE06's isotropic hyperfine couplings were a median of 22% from 9 measured ones. That missed our marks, but beat predicting no change between like cases."], "members": [{"member": "at a depth of 0.4 Å (O216, which was bonded to one Al, one Ga and one Zn)", "note": "At mid-gap HSE06 has the charge +2 when bare, and +4 with the passivant. In HSE06's charge +4 the passivant has left the vacancy's neighbours, and bonds only to O112 and O61. That charge's energies and levels are those of the open vacancy with the passivant beside it. In HSE06's charge +3 the passivant has left the vacancy's neighbours, and bonds only to O193 and O106. That charge's energies and levels are those of the open vacancy with the passivant beside it. With the passivant: In HSE06 these atoms have left their sites in the clean stack, by up to 2.5 Å: in charge +3, Ga11. The energies and levels of such a charge include that rearrangement. With the passivant: In charge +2 the atoms ended in different forms in HSE06 and r²SCAN, so part of their difference is one of structure.", "HSE06": -2.95, "HISS": -3.34, "r²SCAN": -2.07}, {"member": "at a depth of 2.6 Å (O74, which was bonded to three In and one Zn)", "note": "At mid-gap HSE06 has the charge +2 when bare, and +4 with the passivant. In HSE06's charge +4 the passivant has left the vacancy's neighbours, and bonds only to O138 and O268. That charge's energies and levels are those of the open vacancy with the passivant beside it. In HSE06's charge +3 the passivant has left the vacancy's neighbours, and bonds only to O138 and O268. That charge's energies and levels are those of the open vacancy with the passivant beside it. In HSE06's charge +2 the passivant has left the vacancy's neighbours, and bonds only to O138 and O268. That charge's energies and levels are those of the open vacancy with the passivant beside it. Bare: In HSE06's charge +2 every held start rebonded, so that the defect left the site at which it was made, or spread into the glass. A level to a charge that stayed includes that rearrangement, which needn't be undone when the carrier returns. With the passivant: In HSE06 these atoms have left their sites in the clean stack, by up to 2.0 Å: in charge +4, +3 and +2, In3. The energies and levels of such a charge include that rearrangement.", "HSE06": -2.2, "HISS": -2.1, "r²SCAN": -1.76}, {"member": "at a depth of 7.9 Å (O75, which was bonded to four In)", "note": "At mid-gap HSE06 has the charge +2 when bare, and +4 with the passivant. In HSE06's charge +4 the passivant has left the vacancy's neighbours, and bonds only to O238 and O242. The vacancy has itself moved or spread, so that charge's energies and levels include a rearrangement, which the bare defect's may lack. In HSE06's charge +2 the passivant has left the vacancy's neighbours, and bonds only to O238 and O242. That charge's energies and levels are those of the open vacancy with the passivant beside it. Bare: In HSE06's charge +2 every held start rebonded, so that the defect left the site at which it was made, or spread into the glass. A level to a charge that stayed includes that rearrangement, which needn't be undone when the carrier returns. With the passivant: In HSE06's charge +4 every held start rebonded, so that the defect left the site at which it was made, or spread into the glass. A level to a charge that stayed includes that rearrangement, which needn't be undone when the carrier returns.", "HSE06": -2.19, "HISS": -2.19, "r²SCAN": -1.6}], "agreement": {"margin": 0.05, "all methods": {"on_each_member's_sign": {"agree": 3, "disagree": 0}, "on_each_pair's_order": {"agree": 2, "disagree": 1}}, "HISS against HSE06": {"on_each_member's_sign": {"agree": 3, "disagree": 0}, "on_each_pair's_order": {"agree": 2, "disagree": 0, "too_close_to_tell": 1}, "mean_difference": -0.0967, "mean_absolute_difference_as_percent_of_the_mean_size": 6.7, "mean_absolute_difference_in_changes_between_members_as_percent_of_their_mean_size": 64.5}, "r²SCAN against HSE06": {"on_each_member's_sign": {"agree": 3, "disagree": 0}, "on_each_pair's_order": {"agree": 2, "disagree": 0, "too_close_to_tell": 1}, "mean_difference": 0.637, "mean_absolute_difference_as_percent_of_the_mean_size": 26.0, "mean_absolute_difference_in_changes_between_members_as_percent_of_their_mean_size": 57.9}}}, {"quantity": "the level +4/+3 with the passivant, in eV over the valence edge of amorphous In₃GaZn₂O₈", "methods_and_checks": ["Plane-wave PAW DFT, with waves that fade out about a cutoff of 510 eV and end at 561, the one k-point (¼, ¼, ¼) and 0.01 eV of Gaussian smearing. The meta-GGA r²SCAN and the screened hybrid HSE06 each relaxed all the atoms, at a fixed lattice. The learned potential PET-MAD proposed the forms. Each defect is in its lowest held charge, and a group such as OH is whole unless a note says otherwise. A layer's band edges are calculated apart, in the same functional on a k-mesh, and lined up by the potential at its inner atoms. They are the bulk material's, and lack a thin layer's confinement, though a monolayer's are those of the lone sheet. A crystal's have r²SCAN's shift from spin–orbit coupling, which nothing else has, and a glass's lie in the tails of its bands. Against 10 measured activation energies of H₂'s reaction with dangling bonds and of the H's loss, with zero-point terms, HSE06 was 0.35 eV off on average (16% of their size). That missed our marks, but beat predicting no change between like cases. The others' mean misses were: HISS 0.36 eV (17%), r²SCAN 0.39 eV (18%). At the Si and Ge of a channel, its barriers counted from H₂ in the gas were on average 0.33 eV too low (21%), and its energies to free an H atom 0.48 eV too high (18%). Some of the measured barriers count from H₂ dissolved in the oxide, which could move that first error by 0.1 eV (6%) either way. Those are all in Si, SiGe, SiC or SiO₂, and no other material's, passivant's or step's energy was checked. r²SCAN's anharmonic X–H stretches were on average 2.6% from 12 measured ones, some of them on free surfaces. That failed our check, as it did no better between like cases than predicting no change. Against 10 measured levels of dangling bonds at Si and SiC under SiO₂, HSE06 was 0.58 eV off on average (28% of the gap). That failed our check, as it did no better between like cases than predicting no change. On Si its +1/0 levels were on average 0.31 eV too low (28%), and its 0/−1 levels 0.13 eV too high (12%). On SiC those of a C adatom over a second-layer C, which may not be the measured centre, were 2.01 eV too high (62%). Against 46 measured levels of main-group defects in bulk crystals, placed in the middle of such stacks' channels, HSE06 gave a value for 43, and was 0.13 eV off on average (7% of the gap). That missed our marks, but beat predicting no change between like cases. Against 24 measured levels of transition metals placed likewise, HSE06 was 0.18 eV off on average (13% of the gap). That passed our check. Against 9 measured levels in insulators, which are less surely assigned, HSE06 gave a value for 7, and was 0.54 eV off on average (8% of the insulator's calculated gap), mostly too low. That missed our marks, but beat predicting no change between like cases. Against 36 measured valence offsets at insulators, HSE06 was 0.73 eV off on average (36% of their size), mostly too low. That missed our marks, but beat predicting no change between like cases. HSE06's isotropic hyperfine couplings were a median of 22% from 9 measured ones. That missed our marks, but beat predicting no change between like cases."], "members": [{"member": "at a depth of 0.4 Å (O216, which was bonded to one Al, one Ga and one Zn)", "note": "In HSE06 these two charges are never the lowest together. In HSE06's charge +4 the passivant has left the vacancy's neighbours, and bonds only to O112 and O61. That charge's energies and levels are those of the open vacancy with the passivant beside it. In HSE06's charge +3 the passivant has left the vacancy's neighbours, and bonds only to O193 and O106. That charge's energies and levels are those of the open vacancy with the passivant beside it. With the passivant: In HSE06 these atoms have left their sites in the clean stack, by up to 2.5 Å: in charge +3, Ga11. The energies and levels of such a charge include that rearrangement. With the passivant: In charge +2 the atoms ended in different forms in HSE06 and r²SCAN, so part of their difference is one of structure.", "HSE06": 3.98, "HISS": 4.84, "TASK": 2.91, "r²SCAN": 2.87}, {"member": "at a depth of 2.6 Å (O74, which was bonded to three In and one Zn)", "note": "In HSE06's charge +4 the passivant has left the vacancy's neighbours, and bonds only to O138 and O268. That charge's energies and levels are those of the open vacancy with the passivant beside it. In HSE06's charge +3 the passivant has left the vacancy's neighbours, and bonds only to O138 and O268. That charge's energies and levels are those of the open vacancy with the passivant beside it. In HSE06's charge +2 the passivant has left the vacancy's neighbours, and bonds only to O138 and O268. That charge's energies and levels are those of the open vacancy with the passivant beside it. Bare: In HSE06's charge +2 every held start rebonded, so that the defect left the site at which it was made, or spread into the glass. A level to a charge that stayed includes that rearrangement, which needn't be undone when the carrier returns. With the passivant: In HSE06 these atoms have left their sites in the clean stack, by up to 2.0 Å: in charge +4, +3 and +2, In3. The energies and levels of such a charge include that rearrangement.", "HSE06": 1.3, "HISS": 1.72, "TASK": 0.26, "r²SCAN": 0.36}], "agreement": {"margin": 0.05, "HISS against HSE06": {"on_each_member's_sign": {"agree": 2, "disagree": 0}, "on_each_pair's_order": {"agree": 1, "disagree": 0}, "mean_difference": 0.64, "mean_absolute_difference_as_percent_of_the_mean_size": 24.2, "mean_absolute_difference_in_changes_between_members_as_percent_of_their_mean_size": 16.4}, "TASK against HSE06": {"on_each_member's_sign": {"agree": 2, "disagree": 0}, "on_each_pair's_order": {"agree": 1, "disagree": 0}, "mean_difference": -1.05, "mean_absolute_difference_as_percent_of_the_mean_size": 40.0, "mean_absolute_difference_in_changes_between_members_as_percent_of_their_mean_size": 1.1}, "r²SCAN against HSE06": {"on_each_member's_sign": {"agree": 2, "disagree": 0}, "on_each_pair's_order": {"agree": 1, "disagree": 0}, "mean_difference": -1.02, "mean_absolute_difference_as_percent_of_the_mean_size": 38.8, "mean_absolute_difference_in_changes_between_members_as_percent_of_their_mean_size": 6.3}}}, {"quantity": "the level +4/+2 with the passivant, in eV over the valence edge of amorphous In₃GaZn₂O₈", "methods_and_checks": ["Plane-wave PAW DFT, with waves that fade out about a cutoff of 510 eV and end at 561, the one k-point (¼, ¼, ¼) and 0.01 eV of Gaussian smearing. The meta-GGA r²SCAN and the screened hybrid HSE06 each relaxed all the atoms, at a fixed lattice. The learned potential PET-MAD proposed the forms. Each defect is in its lowest held charge, and a group such as OH is whole unless a note says otherwise. A layer's band edges are calculated apart, in the same functional on a k-mesh, and lined up by the potential at its inner atoms. They are the bulk material's, and lack a thin layer's confinement, though a monolayer's are those of the lone sheet. A crystal's have r²SCAN's shift from spin–orbit coupling, which nothing else has, and a glass's lie in the tails of its bands. Against 10 measured activation energies of H₂'s reaction with dangling bonds and of the H's loss, with zero-point terms, HSE06 was 0.35 eV off on average (16% of their size). That missed our marks, but beat predicting no change between like cases. The others' mean misses were: HISS 0.36 eV (17%), r²SCAN 0.39 eV (18%). At the Si and Ge of a channel, its barriers counted from H₂ in the gas were on average 0.33 eV too low (21%), and its energies to free an H atom 0.48 eV too high (18%). Some of the measured barriers count from H₂ dissolved in the oxide, which could move that first error by 0.1 eV (6%) either way. Those are all in Si, SiGe, SiC or SiO₂, and no other material's, passivant's or step's energy was checked. r²SCAN's anharmonic X–H stretches were on average 2.6% from 12 measured ones, some of them on free surfaces. That failed our check, as it did no better between like cases than predicting no change. Against 10 measured levels of dangling bonds at Si and SiC under SiO₂, HSE06 was 0.58 eV off on average (28% of the gap). That failed our check, as it did no better between like cases than predicting no change. On Si its +1/0 levels were on average 0.31 eV too low (28%), and its 0/−1 levels 0.13 eV too high (12%). On SiC those of a C adatom over a second-layer C, which may not be the measured centre, were 2.01 eV too high (62%). Against 46 measured levels of main-group defects in bulk crystals, placed in the middle of such stacks' channels, HSE06 gave a value for 43, and was 0.13 eV off on average (7% of the gap). That missed our marks, but beat predicting no change between like cases. Against 24 measured levels of transition metals placed likewise, HSE06 was 0.18 eV off on average (13% of the gap). That passed our check. Against 9 measured levels in insulators, which are less surely assigned, HSE06 gave a value for 7, and was 0.54 eV off on average (8% of the insulator's calculated gap), mostly too low. That missed our marks, but beat predicting no change between like cases. Against 36 measured valence offsets at insulators, HSE06 was 0.73 eV off on average (36% of their size), mostly too low. That missed our marks, but beat predicting no change between like cases. HSE06's isotropic hyperfine couplings were a median of 22% from 9 measured ones. That missed our marks, but beat predicting no change between like cases."], "members": [{"member": "at a depth of 0.4 Å (O216, which was bonded to one Al, one Ga and one Zn)", "note": "In HSE06's charge +4 the passivant has left the vacancy's neighbours, and bonds only to O112 and O61. That charge's energies and levels are those of the open vacancy with the passivant beside it. In HSE06's charge +3 the passivant has left the vacancy's neighbours, and bonds only to O193 and O106. That charge's energies and levels are those of the open vacancy with the passivant beside it. With the passivant: In HSE06 these atoms have left their sites in the clean stack, by up to 2.5 Å: in charge +3, Ga11. The energies and levels of such a charge include that rearrangement. With the passivant: In charge +2 the atoms ended in different forms in HSE06 and r²SCAN, so part of their difference is one of structure.", "HSE06": 2.24, "HISS": 2.85, "TASK": 1.16, "r²SCAN": 1.29}, {"member": "at a depth of 7.9 Å (O75, which was bonded to four In)", "note": "In HSE06's charge +4 the passivant has left the vacancy's neighbours, and bonds only to O238 and O242. The vacancy has itself moved or spread, so that charge's energies and levels include a rearrangement, which the bare defect's may lack. In HSE06's charge +2 the passivant has left the vacancy's neighbours, and bonds only to O238 and O242. That charge's energies and levels are those of the open vacancy with the passivant beside it. Bare: In HSE06's charge +2 every held start rebonded, so that the defect left the site at which it was made, or spread into the glass. A level to a charge that stayed includes that rearrangement, which needn't be undone when the carrier returns. With the passivant: In HSE06's charge +4 every held start rebonded, so that the defect left the site at which it was made, or spread into the glass. A level to a charge that stayed includes that rearrangement, which needn't be undone when the carrier returns.", "HSE06": 2.08, "HISS": 2.61, "TASK": 1.61, "r²SCAN": 1.29}], "agreement": {"margin": 0.05, "HISS against HSE06": {"on_each_member's_sign": {"agree": 2, "disagree": 0}, "on_each_pair's_order": {"agree": 1, "disagree": 0}, "mean_difference": 0.57, "mean_absolute_difference_as_percent_of_the_mean_size": 26.4, "mean_absolute_difference_in_changes_between_members_as_percent_of_their_mean_size": 50.0}, "TASK against HSE06": {"on_each_member's_sign": {"agree": 2, "disagree": 0}, "on_each_pair's_order": {"agree": 0, "disagree": 1}, "mean_difference": -0.775, "mean_absolute_difference_as_percent_of_the_mean_size": 35.9, "mean_absolute_difference_in_changes_between_members_as_percent_of_their_mean_size": 381.2}, "r²SCAN against HSE06": {"on_each_member's_sign": {"agree": 2, "disagree": 0}, "on_each_pair's_order": {"agree": 0, "disagree": 0, "too_close_to_tell": 1}, "mean_difference": -0.87, "mean_absolute_difference_as_percent_of_the_mean_size": 40.3, "mean_absolute_difference_in_changes_between_members_as_percent_of_their_mean_size": 100.0}}}, {"quantity": "the level +3/+2 with the passivant, in eV over the valence edge of amorphous In₃GaZn₂O₈", "methods_and_checks": ["Plane-wave PAW DFT, with waves that fade out about a cutoff of 510 eV and end at 561, the one k-point (¼, ¼, ¼) and 0.01 eV of Gaussian smearing. The meta-GGA r²SCAN and the screened hybrid HSE06 each relaxed all the atoms, at a fixed lattice. The learned potential PET-MAD proposed the forms. Each defect is in its lowest held charge, and a group such as OH is whole unless a note says otherwise. A layer's band edges are calculated apart, in the same functional on a k-mesh, and lined up by the potential at its inner atoms. They are the bulk material's, and lack a thin layer's confinement, though a monolayer's are those of the lone sheet. A crystal's have r²SCAN's shift from spin–orbit coupling, which nothing else has, and a glass's lie in the tails of its bands. Against 10 measured activation energies of H₂'s reaction with dangling bonds and of the H's loss, with zero-point terms, HSE06 was 0.35 eV off on average (16% of their size). That missed our marks, but beat predicting no change between like cases. The others' mean misses were: HISS 0.36 eV (17%), r²SCAN 0.39 eV (18%). At the Si and Ge of a channel, its barriers counted from H₂ in the gas were on average 0.33 eV too low (21%), and its energies to free an H atom 0.48 eV too high (18%). Some of the measured barriers count from H₂ dissolved in the oxide, which could move that first error by 0.1 eV (6%) either way. Those are all in Si, SiGe, SiC or SiO₂, and no other material's, passivant's or step's energy was checked. r²SCAN's anharmonic X–H stretches were on average 2.6% from 12 measured ones, some of them on free surfaces. That failed our check, as it did no better between like cases than predicting no change. Against 10 measured levels of dangling bonds at Si and SiC under SiO₂, HSE06 was 0.58 eV off on average (28% of the gap). That failed our check, as it did no better between like cases than predicting no change. On Si its +1/0 levels were on average 0.31 eV too low (28%), and its 0/−1 levels 0.13 eV too high (12%). On SiC those of a C adatom over a second-layer C, which may not be the measured centre, were 2.01 eV too high (62%). Against 46 measured levels of main-group defects in bulk crystals, placed in the middle of such stacks' channels, HSE06 gave a value for 43, and was 0.13 eV off on average (7% of the gap). That missed our marks, but beat predicting no change between like cases. Against 24 measured levels of transition metals placed likewise, HSE06 was 0.18 eV off on average (13% of the gap). That passed our check. Against 9 measured levels in insulators, which are less surely assigned, HSE06 gave a value for 7, and was 0.54 eV off on average (8% of the insulator's calculated gap), mostly too low. That missed our marks, but beat predicting no change between like cases. Against 36 measured valence offsets at insulators, HSE06 was 0.73 eV off on average (36% of their size), mostly too low. That missed our marks, but beat predicting no change between like cases. HSE06's isotropic hyperfine couplings were a median of 22% from 9 measured ones. That missed our marks, but beat predicting no change between like cases."], "members": [{"member": "at a depth of 0.4 Å (O216, which was bonded to one Al, one Ga and one Zn)", "note": "In HSE06 these two charges are never the lowest together. In HSE06's charge +4 the passivant has left the vacancy's neighbours, and bonds only to O112 and O61. That charge's energies and levels are those of the open vacancy with the passivant beside it. In HSE06's charge +3 the passivant has left the vacancy's neighbours, and bonds only to O193 and O106. That charge's energies and levels are those of the open vacancy with the passivant beside it. With the passivant: In HSE06 these atoms have left their sites in the clean stack, by up to 2.5 Å: in charge +3, Ga11. The energies and levels of such a charge include that rearrangement. With the passivant: In charge +2 the atoms ended in different forms in HSE06 and r²SCAN, so part of their difference is one of structure.", "HSE06": 0.5, "HISS": 0.85, "TASK": -0.59, "r²SCAN": -0.28}, {"member": "at a depth of 2.6 Å (O74, which was bonded to three In and one Zn)", "note": "In HSE06's charge +4 the passivant has left the vacancy's neighbours, and bonds only to O138 and O268. That charge's energies and levels are those of the open vacancy with the passivant beside it. In HSE06's charge +3 the passivant has left the vacancy's neighbours, and bonds only to O138 and O268. That charge's energies and levels are those of the open vacancy with the passivant beside it. In HSE06's charge +2 the passivant has left the vacancy's neighbours, and bonds only to O138 and O268. That charge's energies and levels are those of the open vacancy with the passivant beside it. Bare: In HSE06's charge +2 every held start rebonded, so that the defect left the site at which it was made, or spread into the glass. A level to a charge that stayed includes that rearrangement, which needn't be undone when the carrier returns. With the passivant: In HSE06 these atoms have left their sites in the clean stack, by up to 2.0 Å: in charge +4, +3 and +2, In3. The energies and levels of such a charge include that rearrangement.", "HSE06": 1.63, "HISS": 2.15, "TASK": 0.93, "r²SCAN": 0.77}], "agreement": {"margin": 0.05, "HISS against HSE06": {"on_each_member's_sign": {"agree": 2, "disagree": 0}, "on_each_pair's_order": {"agree": 1, "disagree": 0}, "mean_difference": 0.435, "mean_absolute_difference_as_percent_of_the_mean_size": 40.8, "mean_absolute_difference_in_changes_between_members_as_percent_of_their_mean_size": 15.0}, "TASK against HSE06": {"on_each_member's_sign": {"agree": 1, "disagree": 1}, "on_each_pair's_order": {"agree": 1, "disagree": 0}, "mean_difference": -0.895, "mean_absolute_difference_as_percent_of_the_mean_size": 84.0, "mean_absolute_difference_in_changes_between_members_as_percent_of_their_mean_size": 34.5}, "r²SCAN against HSE06": {"on_each_member's_sign": {"agree": 1, "disagree": 1}, "on_each_pair's_order": {"agree": 1, "disagree": 0}, "mean_difference": -0.82, "mean_absolute_difference_as_percent_of_the_mean_size": 77.0, "mean_absolute_difference_in_changes_between_members_as_percent_of_their_mean_size": 7.1}}}]}